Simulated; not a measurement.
{"formula": "Y2PdAl6Si4", "space_group": "R-3m", "property": "plasma frequency and Fermi velocity", "method": {"name": "r²SCAN", "program": "The DFT code and BoltzTraP2 26.3.1", "known_error": "In our tests on 28 metals, its plasma frequencies missed the measured ones by 13% in the median and were mostly too high, most of all in the magnets Fe and FeSn, at 1.7 and 2.6 times the measured."}, "notes": ["BoltzTraP2 interpolated the bands from 1633 irreducible k-points. The sums over the Fermi surface are at 300 K, without spin–orbit coupling. The plasma frequency is Drude's, unscreened. All electrons are taken to have one mean free path λ, which isn't calculated. Correlations that make electrons heavier are left out."], "values": {"plasma_frequency_eV": 3.93, "rms_fermi_velocity_1e5_m_per_s": 7.25, "resistivity_times_mean_free_path_1e-16_ohm_m2": 24.3, "lowest_plasma_frequency_eV": 1.94, "highest_plasma_frequency_eV": 4.61, "resistivity_times_mean_free_path_along_best_axis_1e-16_ohm_m2": 17.9, "resistivity_times_mean_free_path_along_worst_axis_1e-16_ohm_m2": 86.1}, "structure": {"cell": {"a": 4.144, "c": 50.922}, "sites": [["Y", "6c", 0, 0, 0.4337], ["Pd", "3a", 0, 0, 0], ["Al", "6c", 0, 0, 0.0495], ["Al", "6c", 0, 0, 0.1848], ["Al", "6c", 0, 0, 0.3181], ["Si", "6c", 0, 0, 0.1351], ["Si", "6c", 0, 0, 0.2665]], "relaxed_in": "r²SCAN", "starting_structure": "a calculated one, made by putting other elements into a structure from the Materials Project or the Crystallography Open Database and relaxing it with the learned potential PET-OMat"}, "ground_state": {"method": "r²SCAN", "program": "dft", "energy_above_hull_meV_per_atom": 0, "magnetic_order": "none"}, "notes_on_the_results": {"notes": ["The plasma frequency is 4.61 eV in the ab plane and 1.94 along c, with a root mean square of 3.93. On their own k-mesh, these sums have 0.22 states per eV and atom at the Fermi level.", "The resistivity times λ is 17.9 × 10⁻¹⁶ Ω m² in the ab plane and 86.1 along c, with a harmonic mean of 24.3."]}, "run_times": {"this_property": ["r²SCAN single point with band energies, 9 runs (13 atoms, 200 k-points): from 7 s (bands at 40 k-points) to 30 s (bands at 1,633 k-points) on 16 vCPUs (AMD EPYC), summing to 2.0 min.", "BoltzTraP2, band interpolation and Boltzmann transport, 5 runs (13 atoms, 5 bands): from 5 s (40 irreducible k-points) to 19 s (1,633 irreducible k-points) on 4 vCPUs (AMD EPYC), summing to 45 s.", "Together these used 36 vCPU-minutes."]}}